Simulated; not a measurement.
{"formula": "SrSeF6", "space_group": "R-3m", "property": "spin–orbit splittings at the band edges", "method": {"name": "r²SCAN with spin–orbit coupling", "program": "dft", "known_error": "In our tests on 11 semiconductors with no atom heavier than tellurium, r²SCAN's split-off energies were typically 5% under the measured ones (in Carrier and Wei, arXiv:cond-mat/0403409), while its gaps are usually too narrow, and its spin splittings have had only one test against measurement (Sakano et al., arXiv:1205.3005)."}, "notes": ["The bands, and so the gap, were made self-consistent with spin–orbit coupling, with no atom moved.", "The crystal has an inversion, which with time reversal keeps every level twofold, so no band's spins are split.", "Coordinates of k are in the reciprocal axes of the conventional cell.", "The remaining notes are on the crystal's structure and ground state.", "The gap of a halide in r²SCAN is typically 25 to 35% too narrow, by our tests."], "values": {"r²SCAN_gap_without_the_coupling_eV": 4.3, "r²SCAN_gap_with_the_coupling_eV": 4.21, "valence_top_at": "near k = (0.01, 0, 0.79)", "conduction_bottom_at": "near k = (0.02, 0, 0.71)", "valence_spin_splitting_meV": 0, "valence_spin_splitting_coefficient_α_eV_Å": 0, "conduction_spin_splitting_meV": 0, "conduction_spin_splitting_coefficient_α_eV_Å": 0}, "structure": {"cell": {"a": 7.254, "c": 7.093}, "sites": [["Sr", "3a", 0, 0, 0], ["Se", "3b", 0, 0, 0.5], ["F", "18h", 0.1203, 0.8797, 0.6714]], "relaxed_in": "r²SCAN", "starting_structure": "a calculated one from the Alexandria database"}, "ground_state": {"method": "r²SCAN", "program": "dft", "energy_above_hull_meV_per_atom": 93, "magnetic_order": "none"}, "notes_on_the_results": {"notes": ["Without the coupling, neither edge is a threefold level that lies clear of the other bands, so no split-off energy is given.", "The remaining notes are on the crystal's structure and ground state.", "The crystal's relaxation began in space group C2/m with 8 atoms in the primitive cell, and ended within 0.03 Å of the higher symmetry of space group R-3m."]}, "run_times": {"this_property": ["r²SCAN+SOC single point with band energies (8 atoms, 96 k-points, with a search for the band edges over many further k-points): 12 s on 16 vCPUs (AMD EPYC)."]}}